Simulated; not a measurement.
{"title": "Diffusion of Be through θ-TaN, by Ta vacancies", "series": ["Be in conducting nitrides, on a metal's site", "Guests in θ-TaN, on the Ta site"], "method": "Plane-wave PAW DFT in our DFT code, in a neutral periodic cell of the ideal crystal, of fixed size, at 0 K, with no zero-point energy or spin–orbit coupling. The learned potential PET-OMat-S 1.0 proposed starting structures, and gives none of the values. r²SCAN relaxed them with quicker settings: a 2×2×2 k-mesh, a smearing of 0.2 eV, coarser grids, larger cores for a host's late metals, and plane waves that fade out around 390 eV. r²SCAN's energies are single points at those structures, on a 6×6×6 mesh (interpolated from a coarser one) with that cutoff at 510 eV and a search for lower electronic and magnetic states, and are extrapolated from a smearing of 0.1 eV to none. PBEsol, RPBE and optB86b-vdW gave single points on the coarse mesh, with spin only where r²SCAN has moments and with those structures stretched to each one's own lattice, and take r²SCAN's correction for the mesh. Tantalum has 13 valence electrons.", "search": "The potential found 19 forms and tried 129 paths between them. r²SCAN then made 20 relaxations, screened the saddles that could matter by single points, and made 21 climbing-image elastic bands, from bent starts. No saddle's vibrations were calculated. The search allows one vacancy, within 5.2 Å of the guest, and at most one host atom on a wrong site, so it leaves out clusters of vacancies. This is diffusion through the perfect lattice, while in a real film grain boundaries are often much faster.", "definitions": "The migration barrier is the highest saddle of the lowest path found on which the guest can travel without end, over the defect's lowest form. The pair has to travel as a whole, so the vacancy must also get round the guest, or leave it and come back. A binding energy is positive where the two attract. The activation energies are the highest saddle over the lone guest on its site, with and without the cost of making the vacancy, and hold at low temperature while few guests are paired. But where a vacancy costs less than the binding energy, most guests on these sites are paired in equilibrium, so the one with equilibrium vacancies counts from the pair, and equals the migration barrier. Clusters aren't allowed for. A guest that prefers another sort of site has to pay that difference too. A removed host atom goes to a reservoir at either of two limits. Each is where the host meets that pure element (body-centred cubic Ta; N₂ gas) or, if that comes first, where the other element's vacancies cost nothing. Each method has its own limits, which are named as in r²SCAN. These are outer bounds, which ignore antisites, the host's other compounds and any that the guest would form. A relaxation volume is by how much the defect would swell the crystal at a fixed shape (which the bulk modulus also assumes), and directions are on the conventional cell's three axes.", "known_errors": "Against measurements, the main method's activation energies with equilibrium vacancies, taken at a pure element's chemical potential or midway between the two and not at these records' narrower limits, were 51% off on average (2.25 eV, and at worst 101% too high, for Mo in MoSi₂) for 10 cases in TiC, ZrC, NbC, NiAl, MoSi₂, TiSi₂, CoSi₂ and TiN, and 9 were too high. That misses our mark for the values. The other functionals erred alike. The cell's size and the search's limits explain a part. The rest, which wasn't tested, is probably that real samples are off stoichiometry, and diffuse by clusters of defects or along boundaries. So diffusion in a real film may be many decades faster. The barrier wasn't checked apart from the other terms. In tests, a final mesh 1.6 times as dense moved 9 barriers by 0.01 eV on average (0.4% of their size, and 0.03 eV at most), and 21 vacancies' formation energies by 0.03 eV on average (1.4% of their size, and 0.13 eV at most). Cells of twice the size moved 14 barriers by 0.09 eV on average (3.0% of their size, and 0.39 eV at most), and 12 vacancies' formation energies by 0.07 eV on average (2.3% of their size, and 0.29 eV at most). VASP in our DFT code's place moved 7 barriers by 0.01 eV on average (0.3% of their size, and 0.02 eV at most), and 4 vacancies' formation energies by 0.01 eV on average (0.3% of their size, and 0.02 eV at most). The search can miss a lower path or form. Of 53 routes that a test searched again, twice as hard and with other potentials, 4 ended with a saddle or a resting form over 0.1 eV lower, and 2 with one that much higher, by up to 23% of the barrier. Binding energies are less sure in proportion. The denser mesh moved 7 of them by 0.03 eV on average (9% of their size, and 0.06 eV at most), and the larger cells moved 10 by 0.04 eV (10%, and 0.14 eV at most).", "doubts": ["Some of these results are doubtful; see the notes after them."], "host": {"name": "θ-TaN", "structure": "WC type", "space_group": "P-6m2 (187)", "r²SCAN lattice constants, Å": [2.936, 2.936, 2.885], "r²SCAN bulk modulus, GPa": 357, "supercell": "128 sites, at least 11.54 Å from their images", "formation energy, eV per atom": {"r²SCAN": -1.33, "PBEsol": -1.33, "RPBE": -0.94, "optB86b-vdW": -1.33}, "r²SCAN mean Bader charges, e": {"Ta": 1.66, "N": -1.66}, "r²SCAN chemical potentials, in eV from the pure elements'": {"Ta-rich": {"Ta": 0.0, "N": -2.65}, "N-rich": {"Ta": -2.65, "N": 0.0}}}, "values": {"migration barrier, eV": {"r²SCAN": 3.16, "PBEsol": 2.89, "RPBE": 2.68, "optB86b-vdW": 2.96}, "vacancy's formation energy, eV": {"against pure Ta": {"r²SCAN": 3.66, "PBEsol": 3.68, "RPBE": 3.01, "optB86b-vdW": 3.66}, "Ta-rich": {"r²SCAN": 3.66, "PBEsol": 3.68, "RPBE": 3.01, "optB86b-vdW": 3.66}, "N-rich": {"r²SCAN": 1.0, "PBEsol": 1.01, "RPBE": 1.12, "optB86b-vdW": 0.99}}, "activation energy with equilibrium vacancies, eV": {"Ta-rich": {"r²SCAN": 5.25, "PBEsol": 5.34, "RPBE": 4.42, "optB86b-vdW": 5.29}, "N-rich": {"r²SCAN": 3.16, "PBEsol": 2.89, "RPBE": 2.68, "optB86b-vdW": 2.96}}, "binding energy of the lowest pair, eV": {"r²SCAN": 1.56, "PBEsol": 1.23, "RPBE": 1.27, "optB86b-vdW": 1.33}, "activation energy at a fixed concentration of vacancies, eV": {"r²SCAN": 1.6, "PBEsol": 1.66, "RPBE": 1.41, "optB86b-vdW": 1.63}, "r²SCAN binding energy of a pair 5.09 Å apart, partly with the quicker settings, eV": -0.04, "the path's highest hop that moves the guest": {"in which": "an atom of Ta moves 2.61 Å and the guest moves 1.26 Å", "its top over the lowest pair, eV": {"r²SCAN": 3.16, "PBEsol": 2.89, "RPBE": 2.68, "optB86b-vdW": 2.96}}, "directions": "That barrier is for travel along [0 0 1] or any equivalent. A vacancy that goes further than 5.2 Å from the guest wasn't tried, and might open more directions at that barrier.", "migration barrier in all three dimensions (an upper bound), eV": {"r²SCAN": 3.38, "PBEsol": 3.43, "RPBE": 3.12, "optB86b-vdW": 3.44}, "agreement": "r²SCAN, PBEsol, RPBE and optB86b-vdW put the migration barrier from 2.68 to 3.16 eV, a spread of 15% of r²SCAN's value."}, "rates": {"about": "Each is log₁₀ of a rate in s⁻¹, as ν exp(−E/kT) with that functional's energy. ν is 3.1 THz, the frequency in a sine-shaped well of the limiting hop's r²SCAN height, length and mass. That leaves out the entropy and the number of equivalent hops, which can add two or more decades, and an error of 0.1 eV is 0.75 decades at 400 °C.", "one pair's passages over the highest saddle": {"100 °C": {"r²SCAN": -30.2, "PBEsol": -26.5, "RPBE": -23.7, "optB86b-vdW": -27.6}, "400 °C": {"r²SCAN": -11.2, "PBEsol": -9.1, "RPBE": -7.6, "optB86b-vdW": -9.7}, "800 °C": {"r²SCAN": -2.4, "PBEsol": -1.1, "RPBE": -0.1, "optB86b-vdW": -1.4}}}, "the lowest form, in r²SCAN": {"form": "The guest lies off the sites, 1.44 Å from the nearest. Empty sites: Ta (1.4 Å from the guest), Ta (1.4 Å from the guest).", "guest's nearest atoms' distances, Å": {"N": [1.72, 1.72, 1.72]}, "guest's Bader charge, e": 1.72, "guest's Bader volume, Å³": 1.9, "guest's moment, μB": 0.0, "relaxation volume, Å³": -6.2, "atoms around the guest (x y z from it, Å)": "N -1.49 -0.86 0.00; N 1.49 -0.86 0.00; N 0.00 1.72 0.00; Ta 1.43 2.53 1.45; Ta -1.43 2.53 -1.45; Ta 1.43 2.53 -1.45; Ta -1.43 2.53 1.45; Ta -2.90 -0.03 -1.45; Ta -2.90 -0.03 1.45; Ta 2.90 -0.03 1.45; Ta 2.90 -0.03 -1.45; Ta -1.48 -2.50 -1.45; Ta -1.48 -2.50 1.45; Ta 1.48 -2.50 1.45; Ta 1.48 -2.50 -1.45; N 2.90 1.67 0.00; N -2.90 1.67 0.00; N 0.00 -3.35 0.00; N 0.00 1.78 2.94; N 0.00 1.78 -2.94; N -1.54 -0.89 -2.94; N 1.54 -0.89 -2.94"}, "the highest saddle, in r²SCAN": {"on a hop in which": "an atom of Ta moves 2.61 Å and the guest moves 1.26 Å", "guest's nearest atoms' distances, Å": {"N": [1.68, 1.75]}, "guest's Bader charge, e": 1.65, "guest's Bader volume, Å³": 2.2, "guest's moment, μB": 0.01, "relaxation volume, Å³": -2.3, "atoms around the guest (x y z from it, Å)": "N 0.92 -1.00 0.99; N -0.51 1.40 0.91; N 0.91 -0.85 -1.92; Ta -0.56 -0.28 2.37; Ta 2.39 -0.27 -0.51; Ta 0.94 2.28 -0.53; N -2.05 -1.15 0.96; N -0.55 1.52 -2.03; N 2.41 1.44 0.93; Ta -1.96 2.27 -0.54; N -2.08 -1.19 -2.00; Ta 1.02 -2.78 -1.58; Ta -0.53 -0.25 -3.32; Ta 2.39 -0.26 2.38; Ta 0.93 2.28 2.37; N 2.41 1.44 -1.96; Ta -3.44 -0.30 -0.52"}, "path": {"about": "Energies here are r²SCAN's with the quicker settings, over form A, which is the lowest with the final ones. These hops can be repeated without end, and each round advances the guest by 2.88 Å along [0 0 1] on average.", "forms": {"A": {"energy, eV": 0.0, "form": "The guest lies off the sites, 1.44 Å from the nearest. Empty sites: Ta (1.4 Å from the guest), Ta (1.4 Å from the guest)."}, "B": {"energy, eV": 0.64, "form": "The guest lies off the sites, 0.72 Å from the nearest. Empty sites: Ta (0.7 Å from the guest), Ta (3.0 Å from the guest)."}, "C": {"energy, eV": 0.76, "form": "The guest lies off the sites, 1.45 Å from the nearest. Empty sites: Ta (1.5 Å from the guest), Ta (1.5 Å from the guest)."}, "D": {"energy, eV": 1.47, "form": "The guest is on a site of Ta, 0.64 Å from its centre. Empty site: Ta (3.8 Å from the guest)."}, "E": {"energy, eV": 1.5, "form": "The guest lies off the sites, 0.75 Å from the nearest. Empty sites: Ta (0.7 Å from the guest), Ta (3.4 Å from the guest)."}, "F": {"energy, eV": 2.43, "form": "The guest lies off the sites, 1.57 Å from the nearest. Empty sites: Ta (2.2 Å from the guest), Ta (2.2 Å from the guest)."}}, "hops": [{"from": "B", "to": "C", "in which": "the guest moves 1.65 Å", "top, eV": 0.8}, {"from": "C", "to": "B", "in which": "the guest moves 1.65 Å", "top, eV": 0.8}, {"from": "B", "to": "D", "in which": "an atom of Ta moves 2.61 Å and the guest moves 1.26 Å", "top, eV": 3.09}, {"from": "D", "to": "E", "in which": "the guest moves 0.69 Å", "top, eV": 1.56}, {"from": "E", "to": "F", "in which": "the guest moves 1.44 Å", "top, eV": 2.49}, {"from": "F", "to": "E", "in which": "the guest moves 1.44 Å", "top, eV": 2.49}, {"from": "E", "to": "D", "in which": "the guest moves 0.69 Å", "top, eV": 1.56}, {"from": "D", "to": "B", "in which": "an atom of Ta moves 2.61 Å and the guest moves 1.26 Å", "top, eV": 3.09}]}, "notes_on_the_results": {"doubts": ["The final run for the lowest pair fell 0.17 eV into another electronic or magnetic state, and the atoms weren't relaxed again."]}, "run_times": ["r²SCAN relaxation of the perfect supercell, in our DFT code (128 atoms): 56 s on 16 vCPUs (AMD EPYC).", "r²SCAN single points at the full cutoff, on the fine mesh with a search for lower electronic states, and on the coarse mesh, in our DFT code, 2 runs (127 to 128 atoms): 532 to 1,585 s each on 16 vCPUs (AMD EPYC).", "single points in PBEsol, RPBE, optB86b-vdW, in our DFT code, 2 runs (127 to 128 atoms): 117 to 940 s each on 8 vCPUs (AMD EPYC).", "relaxations of a reference crystal or molecule in each functional, in our DFT code, 8 runs (1 to 2 atoms): 5 to 23 s each on 8 vCPUs (AMD EPYC).", "a search for forms and paths with the learned potential PET-OMat-S 1.0, which only proposes structures (127 atoms): 1,465 s on 8 vCPUs (Intel Xeon).", "a stretch of the search for the lowest path, which is many r²SCAN relaxations and elastic bands, in our DFT code (127 atoms): 469 s on one H100.", "r²SCAN single points at the full cutoff, on the fine mesh with a search for lower electronic states, and on the coarse mesh, in our DFT code, 5 runs (127 to 128 atoms): 61 to 94 s each on one H100.", "single points in PBEsol, RPBE, optB86b-vdW, in our DFT code, 2 runs (127 to 128 atoms): 28 to 113 s each on one H100.", "a search for single sites' forms with the learned potential PET-OMat-S 1.0, which only proposes structures, 2 runs (127 to 128 atoms): 142 to 508 s each on 4 vCPUs (AMD EPYC).", "r²SCAN relaxations of one site, in our DFT code, 2 runs (127 to 128 atoms): 99 to 104 s each on 8 vCPUs (AMD EPYC, AMD EPYC 9755)."]}